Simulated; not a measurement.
{"material": "amorphous AlN", "defect": "Co in place of Al", "method": "These results are calculated by density functional theory, in the hybrid HSE06 unless a key names another functional. The film is modelled by 6 periodic cells, with no surface, which were chosen from 12 for a low energy and a wide gap. First the learned potential PET-MAD-S 1.6 quenched them from the melt at about 100 K/ps, with springs to keep hot anions from pairing. r²SCAN then aged each by keeping whichever of over 100 local disturbances lowered it, and r²SCAN+rVV10 relaxed it to zero stress. Plain r²SCAN then relaxed its atoms once more. Each site is a random Al atom of a cell. The film only relaxes about the defect, and isn't melted or annealed with it, so an impurity that was there during growth may be bonded otherwise. Our plane-wave PAW DFT code relaxed each charge at fixed volume and spin, first in r²SCAN (500 eV) from distorted starts and from the neighbouring charges' structures, and then in HSE06 (450 eV) from the best of those, and at some sites also from the bond that two holes make in the cell with nothing added, at the k-point (¼, ¼, ¼), with Γ too for the band edges. Spin–orbit coupling and zero-point motion are left out. Charged cells have Kumagai and Oba's correction, and vertical levels that of Gake et al., both in our own code, with the film's dielectric constants from perturbation theory in r²SCAN, at Γ in one to three of its cells. A carrier that is trapped away from the defect gets a point charge of its own, even in a neutral cell. Where such a neutral has one pair and no spin, the defect's point charge is shifted by the dipole of the ions' moves. With a distant carrier the correction is rough, and can be off by more than the error stated below.", "known_error": "In our tests, mostly on vacancies, H and main-group guests in oxides and nitrides, a site's thermodynamic level in HSE06 moved by 0.05 eV in VASP at the same structures (root mean square), by 0.2 in a cell four times as large, and by 0.2 with 60% more starts, which moved a mean of six sites by 0.1. Most hardly moved, and a few by 1 eV or more. Those starts moved HSE06's vertical levels by 0.4 eV, and formation energies in both HSE06 and r²SCAN by 0.2, apart from two sites in Si₃N₄. Where we compared them, HSE06's gaps of such cells lay from about 1.5 eV under measured ones (SiO₂ and AlN) to about 1 over (Nb₂O₅), so whether a level near an edge is in a real film's gap isn't settled.", "check_against_measurements": "We found no measured level of an identified defect in an amorphous nitride. In HSE06, eleven vertical levels in amorphous oxides were 0.9 eV from measured absorption, photoemission and detrapping energies (root mean square), which misses our bar of 0.6, though an absorption also has the attraction that these leave out. The error in a change was 1.2 eV, against 2.1 for predicting none. HSE06's thermodynamic levels in two silicate glasses failed against redox potentials in melts: under 80% of pairs were in order, and changes were worse than predicting none. A melt compensates each charge and these cells don't, and the errors follow the defect's charge, by about 1 eV for each unit.", "definitions": "A level is the Fermi level at which two relaxed charges are equal in energy, whatever barrier lies between them. A vertical level keeps the atoms of its first charge, and has no attraction between electron and hole. Each method's edges are its own highest filled and lowest empty levels of the same cell with nothing added. They can be tail states, and they and the film's own traps can lie on the miscoordinated atoms that a fast quench leaves. U is the level at which a charge gains an electron less that at which it loses one. It is given only at sites where every carrier is on or beside the defect, and the spin on the Co changes in both steps with no bond between anions made or broken, so its mean needn't be the difference of the mean levels. A carrier counts as spread if under about half of it lies in a sphere of 15 atoms' volume. So small a cell can't hold a shallow, hydrogen-like state. A state with no unpaired electron is spin-restricted. Each method has its own state of each charge, which is the lowest that it found before any correction, except that one with a spread carrier has to be 0.7 eV lower to count, and one with a carrier trapped elsewhere 0.5 eV. Charges that weren't tried can be lower, as the film itself can trap further carriers. A bond is any contact within 0.45 Å of the covalent radii's sum that no third atom bridges at over 80°. But two cations, or two anions, that have two N or O neighbours in common count as bonded only if they share a filled orbital near the gap. Formation energies have the Fermi level at the method's own valence edge, and exchange atoms with fcc Co and fcc Al. They leave out what the glass itself gained, where undoing the defect shows a gain. If the Co held all the change, its formal valence would be the charge plus 3.", "charges_tried": ["+1", "0", "−1", "−2"], "sites": 6, "levels": [{"charges": "+1/0", "above_valence_edge_in_hse06_ev": null, "below_conduction_edge_in_hse06_ev": null, "above_valence_edge_by_site_in_hse06_ev": [1.14, 1.54, 0.56, 0.42, null, 0.46], "above_valence_edge_where_all_carriers_are_on_or_beside_the_defect_in_hse06_ev": null, "above_valence_edge_in_r2scan_ev": null, "notes_on_hse06": ["At 2 of the 6 sites a carrier lies mainly on the film's atoms beyond the defect's first neighbours at charge +1, in a trap that the film has anyway or that the defect made.", "At 1 of the 6 sites the spin changes on the atoms beside the Co, and hardly on the Co itself.", "At 1 of the 6 sites there is no value, as at charge +1 two holes may do better in the bond that they make in the cell with nothing added, which the search didn't settle."]}, {"charges": "0/−1", "above_valence_edge_in_hse06_ev": {"mean": 1.22, "standard_deviation": 0.35, "sites": 6}, "below_conduction_edge_in_hse06_ev": {"mean": 2.3, "standard_deviation": 0.36, "sites": 6}, "above_valence_edge_by_site_in_hse06_ev": [1.15, 0.65, 1.08, 1.6, 1.28, 1.55], "above_valence_edge_in_r2scan_ev": {"mean": 1.02, "standard_deviation": 0.31, "sites": 6}}, {"charges": "−1/−2", "above_valence_edge_in_hse06_ev": {"mean": 3.59, "standard_deviation": 0.43, "sites": 6}, "below_conduction_edge_in_hse06_ev": {"mean": -0.07, "standard_deviation": 0.39, "sites": 6}, "above_valence_edge_by_site_in_hse06_ev": [3.83, 2.96, 3.44, 3.87, 3.3, 4.13], "above_valence_edge_where_all_carriers_are_on_or_beside_the_defect_in_hse06_ev": {"mean": 3.65, "standard_deviation": 0.46, "sites": 5}, "above_valence_edge_in_r2scan_ev": {"mean": 2.84, "standard_deviation": 0.41, "sites": 6}, "notes_on_hse06": ["At 4 of the 6 sites it lies above the conduction edge, so charge −2 is at best metastable.", "At 1 of the 6 sites a carrier lies mainly on the film's atoms beyond the defect's first neighbours at charge −2, in a trap that the film has anyway or that the defect made."]}, {"charges": "+1/−1", "above_valence_edge_in_hse06_ev": null, "below_conduction_edge_in_hse06_ev": null, "above_valence_edge_by_site_in_hse06_ev": [1.14, 1.1, 0.82, 1.01, null, 1.0], "above_valence_edge_where_all_carriers_are_on_or_beside_the_defect_in_hse06_ev": null, "above_valence_edge_in_r2scan_ev": null, "notes_on_hse06": ["At 2 of the 6 sites a carrier lies mainly on the film's atoms beyond the defect's first neighbours at charge +1, in a trap that the film has anyway or that the defect made.", "At 1 of the 6 sites there is no value, as at charge +1 two holes may do better in the bond that they make in the cell with nothing added, which the search didn't settle."]}], "vertical_levels": [{"from_charge": "+1", "to_charge": "0", "above_valence_edge_in_hse06_ev": null, "below_conduction_edge_in_hse06_ev": null, "above_valence_edge_by_site_in_hse06_ev": [2.96, null, null, 1.11, null, 1.29], "notes_on_hse06": ["At 3 of the 6 sites there is no value, as a carrier lay away from the defect, the orbital nearest the gap wasn't the defect's, the changed state wasn't found on it, a calculation failed, or a relaxed state is in doubt. Any mean leaves such sites out."]}, {"from_charge": "0", "to_charge": "−1", "above_valence_edge_in_hse06_ev": {"mean": 1.96, "standard_deviation": 0.35, "sites": 6}, "below_conduction_edge_in_hse06_ev": {"mean": 1.56, "standard_deviation": 0.37, "sites": 6}, "above_valence_edge_by_site_in_hse06_ev": [1.85, 1.43, 1.79, 2.26, 2.02, 2.41]}, {"from_charge": "−1", "to_charge": "0", "above_valence_edge_in_hse06_ev": {"mean": 0.45, "standard_deviation": 0.22, "sites": 4}, "below_conduction_edge_in_hse06_ev": {"mean": 3.02, "standard_deviation": 0.16, "sites": 4}, "above_valence_edge_by_site_in_hse06_ev": [null, null, 0.22, 0.63, 0.3, 0.65], "notes_on_hse06": ["At 2 of the 6 sites there is no value, as a carrier lay away from the defect, the orbital nearest the gap wasn't the defect's, the changed state wasn't found on it, or a calculation failed. Any mean leaves such sites out."]}, {"from_charge": "−1", "to_charge": "−2", "above_valence_edge_in_hse06_ev": {"mean": 4.2, "standard_deviation": 0.46, "sites": 3}, "below_conduction_edge_in_hse06_ev": {"mean": -0.65, "standard_deviation": 0.38, "sites": 3}, "above_valence_edge_by_site_in_hse06_ev": [4.62, 3.7, 4.27, null, null, null], "notes_on_hse06": ["At 3 of the 6 sites it lies within the conduction band.", "At 3 of the 6 sites there is no value, as a carrier lay away from the defect, the orbital nearest the gap wasn't the defect's, the changed state wasn't found on it, or a calculation failed. Any mean leaves such sites out."]}, {"from_charge": "−2", "to_charge": "−1", "above_valence_edge_in_hse06_ev": {"mean": 2.61, "standard_deviation": 0.39, "sites": 5}, "below_conduction_edge_in_hse06_ev": {"mean": 0.94, "standard_deviation": 0.37, "sites": 5}, "above_valence_edge_by_site_in_hse06_ev": [2.83, 2.1, 2.39, 2.61, null, 3.1], "notes_on_hse06": ["At 1 of the 6 sites there is no value, as a carrier lay away from the defect, the orbital nearest the gap wasn't the defect's, the changed state wasn't found on it, or a calculation failed. Any mean leaves such sites out."]}], "u_by_charge_in_hse06_ev": {"0": null, "−1": {"mean": 2.44, "standard_deviation": 0.18, "sites": 5}}, "states_in_hse06": [{"charge": "+1", "sites_by_where_its_carriers_lie": null, "sites_where_it_is_the_lowest_of_the_charges_tried_somewhere_in_the_gap": 5, "sites_where_the_lowest_charge_is_unknown_as_one_has_no_energy": 1, "sites_by_unpaired_electrons": null, "sites_by_element_with_most_spin": null, "sites_with_a_new_bond_between_anions": null, "spin_on_the_added_Co_where_the_state_has_unpaired_electrons": null, "bonds_of_the_added_Co": null, "formation_energy_in_r2scan_ev": null}, {"charge": "0", "sites_by_where_its_carriers_lie": {"on or beside the defect": 6}, "sites_where_it_is_the_lowest_of_the_charges_tried_somewhere_in_the_gap": 4, "sites_where_the_lowest_charge_is_unknown_as_one_has_no_energy": 1, "sites_by_unpaired_electrons": {"4": 5, "2": 1}, "sites_by_element_with_most_spin": {"Co": 6}, "spin_on_the_added_Co_where_the_state_has_unpaired_electrons": {"mean": 2.85, "standard_deviation": 0.35, "sites": 6}, "bonds_of_the_added_Co": {"N": {"mean_number": 4.0, "mean_length_angstrom": 1.96}}, "formation_energy_in_r2scan_ev": {"mean": 4.25, "standard_deviation": 0.4, "sites": 6}}, {"charge": "−1", "sites_by_where_its_carriers_lie": {"on or beside the defect": 6}, "sites_where_it_is_the_lowest_of_the_charges_tried_somewhere_in_the_gap": 5, "sites_where_the_lowest_charge_is_unknown_as_one_has_no_energy": 1, "sites_by_unpaired_electrons": {"3": 6}, "sites_by_element_with_most_spin": {"Co": 6}, "spin_on_the_added_Co_where_the_state_has_unpaired_electrons": {"mean": 2.62, "standard_deviation": 0.04, "sites": 6}, "bonds_of_the_added_Co": {"N": {"mean_number": 4.0, "mean_length_angstrom": 2.04}}, "formation_energy_in_r2scan_ev": {"mean": 5.27, "standard_deviation": 0.7, "sites": 6}}, {"charge": "−2", "sites_by_where_its_carriers_lie": {"on or beside the defect": 5, "some trapped elsewhere in the film": 1}, "sites_where_it_is_the_lowest_of_the_charges_tried_somewhere_in_the_gap": 1, "sites_where_the_lowest_charge_is_unknown_as_one_has_no_energy": 1, "sites_by_unpaired_electrons": {"2": 6}, "sites_by_element_with_most_spin": {"Co": 6}, "the_guests_spin_and_bonds_are_of": "the 5 of these sites with no carrier elsewhere", "spin_on_the_added_Co_where_the_state_has_unpaired_electrons": {"mean": 1.96, "standard_deviation": 0.1, "sites": 5}, "bonds_of_the_added_Co": {"N": {"mean_number": 3.4, "mean_length_angstrom": 2.1}, "Al": {"mean_number": 0.6, "mean_length_angstrom": 2.5}}, "formation_energy_in_r2scan_ev": {"mean": 8.12, "standard_deviation": 1.09, "sites": 6}}], "film": {"cells": 6, "atoms_in_a_cell": {"Al": 54, "N": 54}, "atoms_of_all_its_cells_by_number_of_bonds_in_r2scan": {"Al": {"3": 6, "4": 301, "5": 17}, "N": {"3": 14, "4": 291, "5": 19}}, "density_in_r2scan_rvv10_g_per_cm3": 3.12, "static_dielectric_constant_in_r2scan": 9.81, "electronic_dielectric_constant_in_r2scan": 4.37, "gap_in_hse06_ev": 3.52, "gap_in_r2scan_ev": 2.77, "cells_found_to_trap_one_hole_stably_with_nothing_added_in_hse06": "6 of 6", "level_of_that_hole_above_valence_edge_in_hse06_ev": {"mean": 0.6, "standard_deviation": 0.09, "sites": 6}, "cells_found_to_trap_one_electron_stably_with_nothing_added_in_hse06": "5 of 6", "level_of_that_electron_above_valence_edge_in_hse06_ev": {"mean": 3.32, "standard_deviation": 0.23, "sites": 6}}, "run_times": ["a batch of r²SCAN relaxations in our DFT code, 106 runs (108 atoms): 9 to 745 s each on 16 vCPUs (AMD EPYC).", "a batch of r²SCAN single points in our DFT code, 6 runs (108 atoms): 7 to 10 s each on 16 vCPUs (AMD EPYC).", "a batch of HSE06 relaxations in our DFT code, 38 runs (108 atoms): 23 to 1,918 s each on 16 vCPUs (AMD EPYC).", "a batch of HSE06 single points in our DFT code, 12 runs (108 atoms): 16 to 702 s each on 16 vCPUs (AMD EPYC).", "a further HSE06 relaxation in our DFT code (108 atoms): 459 s on 16 vCPUs (Intel Xeon).", "a further HSE06 relaxation in our DFT code, 2 runs (108 atoms): 1,092 to 1,098 s each on 8 vCPUs (Intel Xeon).", "a further r²SCAN relaxation in our DFT code (108 atoms): 74 s on 16 vCPUs (Intel Xeon).", "a further r²SCAN relaxation in our DFT code, 2 runs (108 atoms): 122 s each on 8 vCPUs (Intel Xeon)."]}